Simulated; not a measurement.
{"formula": "BiCuS2", "space_group": "Pnma", "property": "point defect", "of": {"defect": "interstitial H"}, "method": {"name": "HSE06 supercell at one k-point, with the atoms held where r²SCAN+rVV10 left them after a search in PBEsol, and corrected for its size", "program": "VASP 6.6.1, with our DFT code for the band gap and the permittivities, and pydefect 0.10.1 for the correction", "known_error": "Hydrogen's levels were 0.09 eV from measured ones on average in eight semiconductors."}, "notes": ["Charges from +1 to −1 were calculated, in a supercell of 64 atoms whose images lie 9.9 Å apart. There, at one mean-value k-point, away from Γ, VASP relaxed 13 defect structures with PBEsol, and then, with r²SCAN+rVV10, the best at each charge that the defect held. A relaxation stops, often at its first step in the second functional, once it is predicted to gain under 4 meV more in the first or 8 meV in the second, and that gain is counted. One that runs out of steps may have up to 50 meV left. The size correction (after Kumagai and Oba) uses a static permittivity of 17 to 38 by axis.", "Only its likeliest places were calculated, so a lower one may have been missed. Only the nearest neighbours are listed, so longer bonds may be left out.", "The remaining notes are on the crystal's structure and ground state.", "r²SCAN+rVV10 puts Cu's and Ag's filled d levels too high, so such a compound's gap is typically 0.6 to 1.1 eV too narrow, and can close.", "With spin–orbit coupling a gap in r²SCAN+rVV10 is usually too narrow, so it needn't be nearer the real one than the gap without."], "values": {"host_band_gap_eV": 1.3, "stable_charges": [1, -1], "transition_levels": [{"charges": "+1/-1", "above_valence_band_eV": 0.81, "below_conduction_band_eV": 0.49}]}, "structure": {"cell": {"a": 6.18, "b": 3.891, "c": 14.362}, "sites": [["Bi", "4c", 0.2323, 0.25, 0.0623], ["Cu", "4c", 0.2443, 0.25, 0.8285], ["S", "4c", 0.1389, 0.25, 0.4011], ["S", "4c", 0.377, 0.25, 0.6804]], "relaxed_in": "r²SCAN+rVV10", "starting_structure": "a measured one from the Crystallography Open Database"}, "ground_state": {"method": "r²SCAN+rVV10", "program": "our DFT code", "energy_above_hull_meV_per_atom": 0, "magnetic_order": "none"}, "notes_on_the_results": {"notes": ["VASP then ran HSE06 on three of the defect's structures and on the perfect cell, with the atoms held. Those are the states that were stable in r²SCAN or might become so, and the hybrid hasn't tested any other charge. The valence-band top is the perfect cell's highest level, moved by r²SCAN's step from its k-point to the true top, and the gap of 1.3 eV is HSE06's by our DFT code. These values leave out spin–orbit coupling, which narrows the ground state's gap by 0.17 eV.", "As the Fermi level rises through the gap, the defect's charge goes from +1 to −1. (+1/−1) lies 0.81 eV above the valence-band top and 0.49 eV below the conduction-band bottom. It takes more than one electron at once (negative U), and there the charge 0 lies 0.15 eV higher.", "Counting from the valence-band top, the study from r²SCAN+rVV10's energies, in the same gap, has (+1/−1) at 0.87 eV.", "At a charge of +1, it has 1 S at 1.39 Å, and one Cu atom has moved 0.8 Å away from it. At a charge of −1, it has 1 Bi at 1.94 Å."]}, "run_times": {"this_property": ["Our DFT code, r²SCAN single point, 2 runs (16 atoms): 7 s (24 k-points) and 14 s (112 k-points) on 4 vCPUs (AMD EPYC).", "Our DFT code, r²SCAN single point with band energies, 2 runs (16 atoms, 80 k-points): 9 s (bands at 52 k-points) and 12 s (bands at 103 k-points) on 16 vCPUs (AMD EPYC).", "Our DFT code, r²SCAN single point with band energies, 2 runs (16 atoms): 16 s (80 k-points, bands at 22 k-points) and 18 s (64 k-points, bands at 4 k-points) on 4 vCPUs (AMD EPYC).", "Our DFT code, HSE06 single point with band energies (16 atoms, 64 k-points, bands at 5 k-points): 2.5 min on 32 vCPUs (AMD EPYC).", "Our DFT code, r²SCAN DFPT Γ-point phonons, permittivity and Born charges with their ground state (16 atoms, 80 k-points, 288-point k-mesh for the density and further k-points of its own for the field's response): 4.0 min on 16 vCPUs (AMD EPYC).", "pydefect, finite-size charge corrections, 15 runs: 2 to 4 s each on 4 vCPUs, summing to 38 s.", "Its runs, timed or not, include those on the perfect crystal, and the semilocal search for the defect's structures."]}}